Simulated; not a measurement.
{"formula": "MgO", "crystal": "MgO", "space_group": "Fm-3m", "property": "how much a point defect lowers the lattice thermal conductivity", "of": {"defect": "Li on Mg's site", "site": "4a (0, 0, 0)", "charge": -1, "unpaired_electrons": 0, "guest's_distance_from_that_site_in_r²SCAN_Å": 0.0, "masses_amu": {"Li": 6.9, "Mg": 24.3}, "1e20_per_cm3_as_percent_of_the_atoms": 0.092}, "series": ["Defects on Mg's site in MgO, at a charge of −1, as scatterers of heat", "Li on Mg's site in MgO, at each charge, as a scatterer of heat", "Li on Mg's site in different crystals, at a charge of −1, as a scatterer of heat"], "method": {"programs": "VASP 6.6.1 for the forces, phono3py 4.13 for three-phonon scattering and the Boltzmann equation, FourPhonon 1.3 for four-phonon scattering, and our own scripts for the sum over the three lowest branches, isotope scattering (by Tamura's formula), relaxations, force constants and T-matrix", "steps": ["The defect's spin and starting structure were taken from a separate search of ours in VASP, among several structures. By that search's energies in r²SCAN, set against HSE06's band edges, this is its stable charge for Fermi levels from 1.21 to 6.54 eV above the valence-band top, in a gap of 6.54 eV.", "It was relaxed in r²SCAN in supercells of 64 and 216 sites, and from r²SCAN's structure in HSE06 and in PBEsol in 64, each at that method's own lattice constants, in a uniform background charge. Since one k-point can distort a defect in the small supercell, r²SCAN relaxed it there with 4 symmetric ones, and the force that one alone then leaves was taken out of the other two methods' relaxations. Its distances and stretching constants are given for the large supercell in r²SCAN, and for the small one in the other two.", "In each of those, force constants were calculated for the guest and its first neighbours, and for any far-moved or spin-bearing atoms and their neighbours, by moves of ±0.02 Å, with symmetry used for equivalent atoms. In r²SCAN's small supercell that was done for the nearest 19 atoms, out to about the second neighbours, and every method takes the outer ones' part from there. HSE06 and PBEsol take the change from the small supercell to the large one from r²SCAN. Further out, to about 8 Å, the change in the force constants comes from the defect's strain and the pure crystal's third-order constants.", "Each phonon's rate of scattering is the T-matrix's, which holds to all orders for one defect in an endless crystal (after Mingo and others, 2010). It's averaged over the defect's orientations, multiplied by the concentration, and added to the phonon's other rates. A rate that is given for a frequency is a weighted mean over the phonons within about 12% of it, each scaled to it as the fourth power (or within about 20% and as the square, for the pure crystal's). So near a sharp resonance it can be far from the rate at that very frequency. Mass and bonds interfere, so their separate parts don't add up to the whole. A resonance here is a frequency at which one scattering channel's phase shift rises through an odd multiple of π/2, where that channel scatters as strongly as it can. It may be sharp or very broad, and is counted only if the shift goes on by at least 0.1π before it falls back. The shifts are found with the crystal's spectrum smoothed over about 0.2% of its highest frequency, so a resonance that needs a sharper feature of that spectrum, such as a flat band's edge, isn't counted. In 200 tests on coarser grids of frequencies and wavevectors, 96% gave the same result within 3%. In the others the lowest resonance moved by up to 60%, or was found on only one grid.", "The pure crystal was relaxed in each method, at 0 K and with no thermal expansion. HSE06's was relaxed in r²SCAN with the hybrid's change in the forces and stress added, as found in a supercell of 64 atoms.", "Its harmonic force constants come from moving each atom by ±0.02 Å, in r²SCAN in a supercell of 216 atoms. HSE06's and PBEsol's are those, plus the method's own difference from r²SCAN in 64 atoms. Each supercell has one k-point, away from Γ, and a cutoff of 420 eV. The dipoles' long-range part has VASP's Born charges in PBEsol, and the electronic permittivity in r²SCAN from our DFT code. It's multiplied by 1.01 in HSE06 and 0.92 in PBEsol, as fitted to their distant force constants.", "Its third- and fourth-order constants were fitted to the forces in small, randomly shaken supercells, in r²SCAN and in PBEsol. HSE06 has no fit of its own. It takes r²SCAN's, with the third order multiplied by 0.98, the ratio of the two methods' cubic forces in one shaken supercell.", "The conductivity is the lattice's alone, with three-phonon, four-phonon and natural isotope scattering, and is a mean over directions unless one is named. Relaxation times were summed over a mesh of 29,791 wavevectors, except in the three lowest branches, which our own script summed over 6,000 distinct ones that crowd towards Γ. There the three- and four-phonon rates are interpolated, with the three-phonon ones near Γ calculated on meshes two and four times as fine. For longer waves than were calculated, both are taken to fall as the square of the frequency. What the full solution of the Boltzmann equation adds to the relaxation times' result was taken from a mesh of 9,261 wavevectors, and the tunnelling between branches was added."], "known_error": "This method missed our pass mark against measurements at 300 K. For 11 impurities that give few free carriers, r²SCAN's added thermal resistivity is typically off by a factor of 1.6, either way, where the mark was 1.5. The worst three are off by 2.5 to 3, and the conductivity itself typically by 22%. Of 21 pairs of their samples that differ clearly, 15 are in the right order. A twelfth impurity gave no result. No oxide is in that check. It's much worse for dopants that give free carriers. For five in Si, 3C-SiC and GaN, the measured added resistivity is typically four times r²SCAN's, and can be far more, probably because the carriers' own scattering is left out. So these values aren't those of a crystal with that many free carriers. The change in the force constants is cut off beyond the nearest atoms, in every method alike. Against r²SCAN's own forces for a frozen sound wave, on ten dopants, that put the bonds' part of the scattering off by about 10% in the middle of the acoustic band, and by a typical factor of 1.5 (2.7 at worst) at the lowest frequencies tested, either way. Against published calculations of 12 defects, r²SCAN's added resistivity is within 40% for nine. For three shallow dopants it's about two to four times smaller than theirs, which we haven't explained."}, "results": {"r²SCAN": {"mean_conductivity_at_300_K_without_free_carriers_W_per_m_K": {"pure": 50.4, "1e17 per cm³": 50.4, "1e18 per cm³": 50.3, "1e19 per cm³": 49.8, "1e20 per cm³": 45.8, "1e21 per cm³": 31.2}, "defects_per_cm3_that_lower_it_by": {"a tenth": 1.1e+20, "half": "over 1e21"}, "with_1e20_defects_per_cm3": {"fall_at_300_K_percent": 9.0, "added_thermal_resistivity_at_300_K_m_K_per_kW": 2.0, "conductivity_at_300_K_with_part_of_the_scattering_W_per_m_K": {"the change of mass alone": 47.8, "the change of the bonds alone": 43.7}, "other_conductivities_W_per_m_K": {"at 200 K": {"pure": 81.8, "with_defects": 71.9}, "at 400 K": {"pure": 36.0, "with_defects": 33.6}, "at 600 K": {"pure": 22.3, "with_defects": 21.4}, "with boundaries that limit free paths to 20 nm, at 300 K": {"pure": 19.7, "with_defects": 18.3}, "with boundaries that limit free paths to 100 nm, at 300 K": {"pure": 32.9, "with_defects": 29.8}, "with boundaries that limit free paths to 1000 nm, at 300 K": {"pure": 44.2, "with_defects": 39.9}}, "below_which_half_of_the_heat_is_carried_by_relaxation_times_at_300_K": {"frequency_THz": {"pure": 6.9}, "free_path_nm": {"pure": 33}}, "mean_scattering_rates_of_phonons_at_300_K_per_ns": {"2 THz": {"by_the_defects": 0.08, "by_their_mass_alone": 0.043, "by_their_bonds_alone": 0.074, "in_the_pure_crystal": 55}, "3 THz": {"by_the_defects": 0.31, "by_their_mass_alone": 0.21, "by_their_bonds_alone": 0.65, "in_the_pure_crystal": 140}, "4 THz": {"by_the_defects": 0.86, "by_their_mass_alone": 0.66, "by_their_bonds_alone": 6.6, "in_the_pure_crystal": 300}, "6 THz": {"by_the_defects": 5.3, "by_their_mass_alone": 3.1, "by_their_bonds_alone": 87, "in_the_pure_crystal": 330}, "8 THz": {"by_the_defects": 34, "by_their_mass_alone": 11, "by_their_bonds_alone": 47, "in_the_pure_crystal": 370}, "12 THz": {"by_the_defects": 90, "by_their_mass_alone": 18, "by_their_bonds_alone": 94, "in_the_pure_crystal": 540}}}, "lowest_resonance": {"frequency_THz": 13}, "the_guest's_neighbours": [{"to": "6 O", "distance_Å": 2.15, "stretching_constant_eV_per_Å2": -0.6}], "Mg's_neighbours_in_the_pure_crystal": [{"to": "6 O", "distance_Å": 2.1, "stretching_constant_eV_per_Å2": 1.4}], "principal_stiffnesses_against_moving_that_atom_alone_eV_per_Å2": {"Li": [3.9, 3.9, 3.9], "Mg in the pure crystal": [12.3, 12.3, 12.3]}}, "HSE06": {"mean_conductivity_at_300_K_without_free_carriers_W_per_m_K": {"pure": 51.2, "1e17 per cm³": 51.2, "1e18 per cm³": 51.2, "1e19 per cm³": 50.7, "1e20 per cm³": 46.6, "1e21 per cm³": 31.5}, "defects_per_cm3_that_lower_it_by": {"a tenth": 1.1e+20, "half": "over 1e21"}, "with_1e20_defects_per_cm3": {"fall_at_300_K_percent": 9.0, "added_thermal_resistivity_at_300_K_m_K_per_kW": 1.9, "conductivity_at_300_K_with_part_of_the_scattering_W_per_m_K": {"the change of mass alone": 48.6, "the change of the bonds alone": 44.6}, "other_conductivities_W_per_m_K": {"at 200 K": {"pure": 83.3, "with_defects": 73.0}, "at 400 K": {"pure": 36.7, "with_defects": 34.2}, "at 600 K": {"pure": 22.6, "with_defects": 21.7}, "with boundaries that limit free paths to 20 nm, at 300 K": {"pure": 19.8, "with_defects": 18.4}, "with boundaries that limit free paths to 100 nm, at 300 K": {"pure": 33.2, "with_defects": 30.0}, "with boundaries that limit free paths to 1000 nm, at 300 K": {"pure": 44.8, "with_defects": 40.4}}, "below_which_half_of_the_heat_is_carried_by_relaxation_times_at_300_K": {"frequency_THz": {"pure": 6.8}, "free_path_nm": {"pure": 34}}, "mean_scattering_rates_of_phonons_at_300_K_per_ns": {"2 THz": {"by_the_defects": 0.099, "by_their_mass_alone": 0.044, "by_their_bonds_alone": 0.1, "in_the_pure_crystal": 53}, "3 THz": {"by_the_defects": 0.38, "by_their_mass_alone": 0.22, "by_their_bonds_alone": 0.96, "in_the_pure_crystal": 130}, "4 THz": {"by_the_defects": 1.1, "by_their_mass_alone": 0.67, "by_their_bonds_alone": 14, "in_the_pure_crystal": 290}, "6 THz": {"by_the_defects": 6.6, "by_their_mass_alone": 3.2, "by_their_bonds_alone": 50, "in_the_pure_crystal": 330}, "8 THz": {"by_the_defects": 47, "by_their_mass_alone": 11, "by_their_bonds_alone": 46, "in_the_pure_crystal": 370}, "12 THz": {"by_the_defects": 90, "by_their_mass_alone": 18, "by_their_bonds_alone": 92, "in_the_pure_crystal": 540}}}, "lowest_resonance": {"frequency_THz": 14}, "the_guest's_neighbours": [{"to": "6 O", "distance_Å": 2.15, "stretching_constant_eV_per_Å2": -0.7}], "Mg's_neighbours_in_the_pure_crystal": [{"to": "6 O", "distance_Å": 2.1, "stretching_constant_eV_per_Å2": 1.3}], "principal_stiffnesses_against_moving_that_atom_alone_eV_per_Å2": {"Li": [3.6, 3.6, 3.6], "Mg in the pure crystal": [12.3, 12.3, 12.3]}}, "PBEsol": {"mean_conductivity_at_300_K_without_free_carriers_W_per_m_K": {"pure": 50.5, "1e17 per cm³": 50.5, "1e18 per cm³": 50.5, "1e19 per cm³": 49.9, "1e20 per cm³": 45.5, "1e21 per cm³": 30.0}, "defects_per_cm3_that_lower_it_by": {"a tenth": 1e+20, "half": "over 1e21"}, "with_1e20_defects_per_cm3": {"fall_at_300_K_percent": 9.9, "added_thermal_resistivity_at_300_K_m_K_per_kW": 2.2, "conductivity_at_300_K_with_part_of_the_scattering_W_per_m_K": {"the change of mass alone": 47.7, "the change of the bonds alone": 43.7}, "other_conductivities_W_per_m_K": {"at 200 K": {"pure": 81.1, "with_defects": 70.3}, "at 400 K": {"pure": 36.2, "with_defects": 33.5}, "at 600 K": {"pure": 22.3, "with_defects": 21.3}, "with boundaries that limit free paths to 20 nm, at 300 K": {"pure": 20.0, "with_defects": 18.5}, "with boundaries that limit free paths to 100 nm, at 300 K": {"pure": 33.5, "with_defects": 30.0}, "with boundaries that limit free paths to 1000 nm, at 300 K": {"pure": 44.8, "with_defects": 40.0}}, "below_which_half_of_the_heat_is_carried_by_relaxation_times_at_300_K": {"frequency_THz": {"pure": 6.9}, "free_path_nm": {"pure": 30}}, "mean_scattering_rates_of_phonons_at_300_K_per_ns": {"2 THz": {"by_the_defects": 0.11, "by_their_mass_alone": 0.047, "by_their_bonds_alone": 0.11, "in_the_pure_crystal": 55}, "3 THz": {"by_the_defects": 0.44, "by_their_mass_alone": 0.24, "by_their_bonds_alone": 0.94, "in_the_pure_crystal": 150}, "4 THz": {"by_the_defects": 1.2, "by_their_mass_alone": 0.72, "by_their_bonds_alone": 12, "in_the_pure_crystal": 290}, "6 THz": {"by_the_defects": 7.3, "by_their_mass_alone": 3.4, "by_their_bonds_alone": 52, "in_the_pure_crystal": 310}, "8 THz": {"by_the_defects": 49, "by_their_mass_alone": 12, "by_their_bonds_alone": 49, "in_the_pure_crystal": 350}, "12 THz": {"by_the_defects": 92, "by_their_mass_alone": 16, "by_their_bonds_alone": 94, "in_the_pure_crystal": 550}}}, "lowest_resonance": {"frequency_THz": 13}, "the_guest's_neighbours": [{"to": "6 O", "distance_Å": 2.16, "stretching_constant_eV_per_Å2": -0.6}], "Mg's_neighbours_in_the_pure_crystal": [{"to": "6 O", "distance_Å": 2.1, "stretching_constant_eV_per_Å2": 1.3}], "principal_stiffnesses_against_moving_that_atom_alone_eV_per_Å2": {"Li": [3.5, 3.5, 3.5], "Mg in the pure crystal": [11.8, 11.8, 11.8]}}}, "agreement": "At 300 K, 1e20 of these defects per cm³ lower the mean conductivity by 9% in r²SCAN, 9% in HSE06 and 9.9% in PBEsol. So the methods agree closely on the added resistivity, whose largest value is 1.13 times the smallest. Beside that of the Mg that it replaces, the guest's mean stiffness is 69% lower in r²SCAN, 71% lower in HSE06 and 70% lower in PBEsol. In every method the change of the bonds alone scatters more than that of mass. The lowest resonance is at 13 THz in r²SCAN, 14 THz in HSE06 and 13 THz in PBEsol.", "structure": {"host": {"cell_in_Å": {"r²SCAN": {"a": 4.193}, "HSE06": {"a": 4.197}, "PBEsol": {"a": 4.208}}, "sites_in_r²SCAN": [["Mg", "4a", 0.0, 0.0, 0.0], ["O", "4b", 0.5, 0.5, 0.5]], "starting_structure": "a measured one from the Crystallography Open Database"}, "the_guest's_place_in_r²SCAN_as_fractions_of_the_cell": [0.0, 0.0, 0.0], "nearby_atoms_in_r²SCAN_in_Å_from_the_guest_with_x_along_a_and_y_in_the_plane_of_a_and_b": [["Li", 0.0, 0.0, 0.0], ["O", 0.0, 0.0, 2.15], ["O", 0.0, 2.15, 0.0], ["O", -2.15, 0.0, 0.0], ["O", 2.15, 0.0, 0.0], ["O", 0.0, -2.15, 0.0], ["O", 0.0, 0.0, -2.15], ["Mg", 2.06, 2.06, 0.0], ["Mg", -2.06, -2.06, 0.0], ["Mg", -2.06, 0.0, -2.06], ["Mg", 0.0, 2.06, -2.06], ["Mg", 2.06, 0.0, 2.06], ["Mg", 0.0, -2.06, 2.06], ["Mg", 2.06, -2.06, 0.0], ["Mg", 0.0, -2.06, -2.06], ["Mg", 2.06, 0.0, -2.06], ["Mg", -2.06, 2.06, 0.0], ["Mg", -2.06, 0.0, 2.06], ["Mg", 0.0, 2.06, 2.06]]}, "notes": {"on all the methods": ["These values are for this defect alone, spread at random, with no clusters or precipitates. The higher concentrations may be far more than the crystal can dissolve.", "A charged defect comes with free carriers or with other defects that balance its charge, and their own scattering is left out, as is any heat that carriers conduct. For a shallow dopant, the free carriers can scatter more than the dopant does.", "The charge's pull on the ions is included only within the supercell. In 16 tests in r²SCAN, carrying it on to 11 Å by Coulomb's law typically raised the added resistivity by about 10% (from −4 to +21%), so it's probably a little low here, unless other charges screen that pull. The rates at the lowest frequencies typically rose by half, and at most nearly threefold, while some others fell. In 56 more tests it moved the lowest resonance by over 10% in about a tenth, and at most by a factor of two.", "Spin–orbit coupling is left out.", "In r²SCAN, the added resistivity at 1e20 per cm³ changes by 0.73% without the finest mesh of wavevectors, by relaxation times, and by 9.9% if the second neighbours' own force constants come from the strain alone.", "The pure crystal's own force constants and scattering rates were calculated once beforehand, in 138 core-hours, which the runs below leave out.", "VASP prints its BRMIX warning once in a charged cell's first, rough run, since that starts from neutral atoms' density. That one is harmless."]}, "run_times": ["r²SCAN relaxation in VASP, 2 runs (64 to 216 atoms): 225 to 776 s each on 32 vCPUs (AMD EPYC, Intel Xeon).", "r²SCAN relaxation in VASP (64 atoms): 36 s on 16 vCPUs (Intel Xeon).", "r²SCAN force constants in VASP (64 atoms): 544 s on 16 vCPUs (AMD EPYC).", "the change in the force constants, and the supercell's stability, 4 runs: 1 to 2 s each on 4 vCPUs (AMD EPYC, Intel Xeon).", "r²SCAN force constants in VASP (216 atoms): 1,691 s on 32 vCPUs (Intel Xeon).", "the T-matrix, and the Boltzmann equation in phono3py, 3 runs: 308 to 443 s each on 16 vCPUs (AMD EPYC, Intel Xeon).", "the scattering's phase shifts, for any resonances, 3 runs: 75 to 77 s each on 16 vCPUs (AMD EPYC).", "HSE06 relaxation in VASP (64 atoms): 124 s on 16 vCPUs (AMD EPYC).", "HSE06 force constants in VASP (64 atoms): 786 s on 16 vCPUs (AMD EPYC).", "PBEsol relaxation in VASP (64 atoms): 49 s on 16 vCPUs (Intel Xeon).", "PBEsol force constants in VASP (64 atoms): 222 s on 16 vCPUs (AMD EPYC)."]}